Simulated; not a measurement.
{"case": "Ga in place of Si at the interface of WSi₂(110) on Si(001)", "method": "The results below are calculated by density functional theory, and not measured. Each follows the name of its functional. The learned potential PET-MAD relaxed 272 starting structures. From its lowest, undistorted sites and displacements of the best, r²SCAN in our DFT code (PAW, 500 eV, Gaussian smearing of 0.1 eV) relaxed 27 to 0.02 eV/Å on a shifted 3×2 k-mesh, and gave the listed sites' values on 6×4. The slab has a dipole correction. Its two ends are held, at the distance that PET-MAD's relaxation or else the clean cell gave, unless r²SCAN's stress across it was over 0.3 GPa and so reset that. HSE06, also in our DFT code, ran on the whole cell at r²SCAN's structures. Its value is its difference from r²SCAN on 3×2, added to r²SCAN's. Taking that on 2×1 instead moves the energies and shifts that are given by up to 0.04 eV. Band edges are the bulk crystal's in the same functional, placed in the cell by the potential at its atoms. For the lower density, only each region's lowest site, and any undistorted rival of a distorted one, were relaxed again by r²SCAN in a wider cell, with spin where they had it and values on 2×3. The meshes leave a change of under about 0.03 eV between the densities unresolved. A site has spin only where a moment is given. Nothing has spin–orbit coupling.", "check_against_measurements": "This method failed its check against measurements: r²SCAN missed 14 segregation and partition energies at silicides and germanides by 0.46 eV (root mean square), against 0.28 eV for guessing zero, though nearly all of those rest on one study each and about half weren't at equilibrium. Its shifts at the lowest site missed 22 measured changes in the effective barrier, mostly at unknown densities of dopant, by 0.26 eV, against 0.29 eV for guessing no change, and had the right sign for only 11 of the 15 that were 0.1 eV or more. No measurement tested the segregation energy from the semiconductor's interior, which site is lowest, the barriers themselves, or any value in HSE06 or at the lower density.", "numerical_checks": "In 24 cases at contacts, r²SCAN single points in VASP came within 0.08 eV of our DFT code's for one segregation energy each and any shift, and a finer k-mesh moved those by up to 0.04 eV. A longer search found no lower site for that energy but for a form of Se in Si that only a dense sheet can take. A slab thinner by a fifth moved four dopants' energies at one contact by up to 0.07 eV from the semiconductor's interior and 0.13 eV from the metal's.", "limits": "This is one ordered interface at 0 K, with one dopant atom in each cell. It has no steps, dislocations, vacancies, clusters or second phases, which can dominate a real sample, and nothing tests whether so much of the dopant would dissolve.", "interface": "Calculated figures here are r²SCAN's, unless another method is named. WSi₂ (C11b, space group I4/mmm, with a = 3.21 and c = 7.80 Å before straining) is laid with its (110) face on Si(001), and its [1 −1 1] direction along the semiconductor's [1 1 0]. The semiconductor has r²SCAN's own lattice, and the contact is strained to fit it, by +2.3% along that direction and −1.9% across it, with a shear strain of 0.3%. This orientation was picked because it fits a small cell, and needn't be the one in which a real film grows. The Si ends in a plane of 6 Si, with 2 bonds between those atoms. The next plane has 1 Si, and the one over it 10 Si and 5 W. At the interface, 1 Si lies off the contact's own sites, and is counted with it. The bonds from the semiconductor to the contact, up to 1.2 times the sum of the covalent radii, are 6 Si–W of 2.44 to 2.66 Å and 4 Si–Si of 2.41 to 2.55 Å. The slab has 29 Å of the semiconductor under 16 Å of the contact. The contact's far face is held on the strained crystal's sites, and is bare. Hydrogen closes every bond of the semiconductor's far face. The learned potential PET-MAD searched over where each crystal ends and how the two lie, with single atoms of W and Si added or removed, and r²SCAN relaxed 10 of its lowest structures. The lowest of those was taken. Short anneals with that potential then found no lower arrangement of the same atoms. The search may have missed a lower structure, and kept only abrupt ones, so any mixing or further reaction of the two crystals is left out. The structure wasn't compared with a measured one.", "definitions": "The segregation energy is that of the cell with Ga on the lowest site found at the interface, less that with it on the lowest found in one side's interior, both in place of Si. It is negative where the dopant prefers the interface, which reaches from about 3.6 Å under the boundary to 3.3 Å over it. The boundary is the height at which Si, below, meets WSi₂. The energies in sites count from that lowest site at the interface. Every cell is neutral and has one dopant, so in an interior too the dopants form a sheet. Its carriers can pass to the other side, 1 to 2 nm away, so that reference isn't a bulk crystal's at a set Fermi level. The shift is the doped cell's barrier for electrons less the clean cell's, from the electrostatic potential at the deep atoms of each side, so that it includes any band bending in the first 1 to 2 nm. The barrier for holes changes by as much the other way. A barrier lies between the Fermi level and a band edge of bulk Si, and is negative where the Fermi level is in that band. Ga was also tried in place of W or as an interstitial, with DFT only where the potential put that near the lowest. Sites that replace different atoms are compared at the chemical potentials that the crystals Si and WSi₂ set.", "dopant_density_in_1e14_per_cm2": 1.12, "segregation_energy_eV": {"from the interior of Si": {"r2SCAN": -1.05, "HSE06": -1.36}, "from the interior of WSi₂": {"r2SCAN": -0.83, "HSE06": -0.95}}, "electron_barrier_shift_eV": {"r2SCAN": -0.04, "HSE06": -0.07}, "lowest_site_at_the_interface": {"relaxed_in": "r2SCAN", "place": "the first atomic layer of WSi₂", "sort": "in place of Si", "height_over_the_boundary_A": 0.0, "neighbours": "3 Si at 2.46 to 2.62 Å and 1 W at 2.61 Å", "replaces_atom": 189, "moved_off_that_site_A": 0.6}, "partition_energy_eV": {"inside WSi₂ less inside Si": {"r2SCAN": -0.21, "HSE06": -0.41}}, "barriers_eV": {"r2SCAN": {"clean": {"for electrons": 0.59, "for holes": 0.19}, "doped": {"for electrons": 0.55, "for holes": 0.23}}, "HSE06": {"clean": {"for electrons": 0.83, "for holes": 0.32}, "doped": {"for electrons": 0.76, "for holes": 0.39}}}, "at_a_lower_density_in_r2SCAN": {"dopant_density_in_1e14_per_cm2": 0.56, "segregation_energy_eV": {"from the interior of Si": -1.07, "from the interior of WSi₂": -0.85}, "electron_barrier_shift_eV": -0.02, "neighbours_at_the_interface": "3 Si at 2.46 to 2.61 Å and 1 W at 2.62 Å"}, "sites": [{"relaxed_in": "r2SCAN", "place": "the interior of Si", "sort": "in place of Si", "height_over_the_boundary_A": -13.7, "neighbours": "4 Si at 2.38 to 2.39 Å", "replaces_atom": 64, "counts_as_the_interface": false, "energy_eV": {"r2SCAN": 1.05, "HSE06": 1.36}, "raises_the_upper_ends_levels_against_the_lowers_by_eV": {"r2SCAN": -0.22}}, {"relaxed_in": "r2SCAN", "place": "the seventh atomic layer of Si", "sort": "in place of Si", "height_over_the_boundary_A": -8.3, "neighbours": "4 Si at 2.38 to 2.39 Å", "replaces_atom": 108, "counts_as_the_interface": false, "energy_eV": {"r2SCAN": 0.99}, "raises_the_upper_ends_levels_against_the_lowers_by_eV": {"r2SCAN": -0.19}}, {"relaxed_in": "r2SCAN", "place": "the third atomic layer of Si", "sort": "in place of Si", "height_over_the_boundary_A": -2.9, "neighbours": "4 Si at 2.37 to 2.57 Å", "replaces_atom": 141, "counts_as_the_interface": true, "energy_eV": {"r2SCAN": 0.56, "HSE06": 0.69}, "electron_barrier_shift_eV": {"r2SCAN": 0.11, "HSE06": 0.14}}, {"relaxed_in": "r2SCAN", "place": "the second atomic layer of Si", "sort": "in place of Si", "height_over_the_boundary_A": -1.4, "neighbours": "5 Si at 2.43 to 2.73 Å", "replaces_atom": 119, "counts_as_the_interface": true, "energy_eV": {"r2SCAN": 0.28}, "electron_barrier_shift_eV": {"r2SCAN": 0.04}}, {"relaxed_in": "r2SCAN", "place": "the first atomic layer of Si", "sort": "in place of Si", "height_over_the_boundary_A": -0.2, "neighbours": "4 Si at 2.42 to 2.66 Å and 1 W at 2.73 Å", "replaces_atom": 143, "counts_as_the_interface": true, "energy_eV": {"r2SCAN": 0.24}, "electron_barrier_shift_eV": {"r2SCAN": -0.04}}, {"relaxed_in": "r2SCAN", "place": "the first atomic layer of Si", "sort": "in place of Si", "height_over_the_boundary_A": -0.2, "neighbours": "2 Si at 2.41 to 2.45 Å and 1 W at 2.54 Å", "replaces_atom": 190, "counts_as_the_interface": true, "energy_eV": {"r2SCAN": 0.26}, "electron_barrier_shift_eV": {"r2SCAN": 0.06}}, {"relaxed_in": "r2SCAN", "place": "the first atomic layer of WSi₂", "sort": "in place of Si", "height_over_the_boundary_A": 0.0, "neighbours": "3 Si at 2.46 to 2.62 Å and 1 W at 2.61 Å", "replaces_atom": 189, "moved_off_that_site_A": 0.6, "counts_as_the_interface": true, "energy_eV": {"r2SCAN": 0.0, "HSE06": 0.0}, "electron_barrier_shift_eV": {"r2SCAN": -0.04, "HSE06": -0.07}}, {"relaxed_in": "r2SCAN", "place": "the interior of WSi₂", "sort": "in place of Si", "height_over_the_boundary_A": 8.9, "neighbours": "5 Si at 2.56 to 2.65 Å and 5 W at 2.62 to 2.69 Å", "replaces_atom": 218, "counts_as_the_interface": false, "energy_eV": {"r2SCAN": 0.83, "HSE06": 0.95}}], "change_in_an_electrons_potential_energy": {"about": "In r²SCAN, with the dopant on that lowest site: the median over the other atoms in slices of 4 Å, against the deep atoms of Si.", "height_over_the_boundary_A": [-29, -26, -22, -18, -14, -10, -6, -2, 2, 6, 10, 15], "eV": [0.0, 0.0, 0.0, 0.0, 0.0, 0.0, -0.01, 0.0, 0.03, 0.03, 0.03, 0.04]}, "structures": {"about": "Cartesian positions in Å, both relaxed in r²SCAN. The doped one has the lowest site at the interface, and began from PET-MAD's relaxed structure. Atoms count from 1.", "cell": [[-7.6993, 0.0, 0.0], [-3.8496, -11.5489, 0.0], [0.0, 0.0, 58.7165]], "boundary_z": 36.51, "held_atoms": [1, 2, 9, 10, 17, 18, 25, 26, 33, 34, 41, 42, 49, 50, 51, 52, 53, 54, 55, 56, 57, 58, 59, 60, 196, 198, 199, 200, 201, 202, 208, 210, 211, 212, 213, 214, 220, 222, 223, 224, 225, 226, 232, 234, 235, 236, 237, 238, 244, 246, 247, 248, 249, 250], "clean": ["Si -3.859 -9.932 7.873", "Si -5.785 -1.885 9.159", "Si -9.632 -11.513 10.518", "Si -3.857 -3.852 11.878", "Si -3.856 -1.927 13.238", "Si -1.930 -5.773 14.601", "Si -1.929 -3.848 15.961", "Si -7.703 -7.699 17.323", "Si -3.859 -6.082 7.873", "Si -9.634 -9.584 9.159", "Si -9.632 -7.663 10.518", "Si -3.857 -0.002 11.878", "Si -7.705 -9.626 13.239", "Si -1.930 -1.924 14.600", "Si -1.929 0.001 15.960", "Si -7.703 -3.848 17.323", "Si -7.709 -9.932 7.874", "Si -1.935 -1.885 9.159", "Si -5.782 -11.513 10.518", "Si -7.707 -3.852 11.878", "Si -7.705 -1.927 13.238", "Si -5.780 -5.773 14.601", "Si -5.778 -3.848 15.961", "Si -3.853 -7.699 17.323", "Si -7.709 -6.082 7.873", "Si -5.784 -9.584 9.159", "Si -5.782 -7.664 10.518", "Si -0.007 -0.002 11.878", "Si -3.856 -9.626 13.239", "Si -5.780 -1.924 14.599", "Si -5.779 0.001 15.960", "Si -3.853 -3.848 17.323", "Si -7.709 -2.233 7.873", "Si -5.784 -5.735 9.158", "Si -5.783 -3.814 10.518", "Si -3.857 -7.701 11.878", "Si -3.856 -5.776 13.239", "Si -9.630 -9.623 14.600", "Si -9.628 -7.698 15.961", "Si -3.853 0.001 17.321", "Si -3.860 -2.232 7.873", "Si -1.935 -5.735 9.158", "Si -1.933 -3.814 10.518", "Si -7.707 -7.701 11.878", "Si -7.705 -5.776 13.239", "Si -5.780 -9.623 14.600", "Si -5.778 -7.698 15.961", "Si -0.004 0.000 17.322", "H -3.859 -11.405 7.671", "H -3.859 -9.365 6.501", "H -3.859 -5.514 6.500", "H -3.860 -7.555 7.669", "H -7.709 -9.366 6.501", "H -7.709 -11.405 7.672", "H -7.709 -7.556 7.669", "H -7.709 -5.515 6.500", "H -7.709 -3.706 7.670", "H -7.709 -1.666 6.500", "H -3.860 -1.665 6.500", "H -3.859 -3.705 7.670", "Si -7.701 -5.773 18.683", "Si -5.776 -9.625 20.045", "Si -5.774 -7.700 21.403", "Si -3.850 -11.547 22.775", "Si -3.846 -9.618 24.134", "Si -5.771 -1.928 25.496", "Si -9.614 -11.547 26.852", "Si -3.850 -3.865 28.211", "Si -7.701 -1.923 18.684", "Si -5.776 -5.773 20.045", "Si -5.775 -3.847 21.405", "Si -3.849 -7.701 22.763", "Si -3.850 -5.778 24.123", "Si -9.616 -9.620 25.493", "Si -9.612 -7.689 26.847", "Si -7.691 -11.539 28.219", "Si -3.852 -5.773 18.683", "Si -9.626 -9.625 20.045", "Si -9.624 -7.700 21.402", "Si -3.848 0.000 22.772", "Si -7.694 -9.620 24.129", "Si -1.924 -1.926 25.498", "Si -5.771 -11.540 26.851", "Si -7.697 -3.874 28.206", "Si -3.852 -1.922 18.684", "Si -1.926 -5.773 20.045", "Si -1.926 -3.848 21.406", "Si -7.699 -7.699 22.763", "Si -7.699 -5.773 24.119", "Si -5.772 -9.613 25.496", "Si -5.778 -7.687 26.862", "Si -3.843 -11.544 28.205", "Si -7.701 -9.625 18.683", "Si -1.927 -1.923 20.046", "Si -1.924 0.001 21.410", "Si -7.699 -3.845 22.766", "Si -7.698 -1.924 24.135", "Si -5.777 -5.778 25.481", "Si -5.772 -3.863 26.847", "Si -3.836 -7.678 28.200", "Si -3.852 -9.625 18.683", "Si -5.776 -1.921 20.046", "Si -9.624 -11.547 21.411", "Si -3.850 -3.849 22.768", "Si -3.847 -1.927 24.133", "Si -1.922 -5.775 25.478", "Si -1.925 -3.862 26.849", "Si -7.703 -7.688 28.235", "Si -3.843 -1.934 29.552", "Si -1.915 -5.759 30.998", "Si -1.865 -3.809 32.357", "Si -7.686 -7.743 33.698", "Si -7.615 -5.819 35.029", "Si -5.830 -9.978 36.377", "Si -7.712 -9.616 29.594", "Si -1.910 -1.951 30.899", "Si -1.946 -0.008 32.196", "Si -7.570 -3.871 33.666", "Si -7.629 -1.985 35.102", "Si -7.695 -1.941 29.536", "Si -5.743 -5.791 30.966", "Si -5.698 -3.829 32.271", "Si -3.848 -7.702 33.745", "Si -3.809 -5.706 35.059", "Si -9.666 -10.299 36.232", "Si -3.846 -9.600 29.543", "Si -5.777 -1.930 30.890", "Si -5.871 -0.021 32.250", "Si -3.818 -3.772 33.709", "Si -3.863 -1.732 34.974", "Si -9.541 -5.638 36.378", "Si -3.825 -5.777 29.597", "Si -9.660 -9.606 30.946", "Si -9.631 -7.699 32.352", "Si -7.743 -11.502 33.479", "Si -7.717 -9.713 34.992", "Si -2.394 -0.835 36.584", "Si -7.690 -5.770 29.617", "Si -5.753 -9.601 30.909", "Si -5.754 -7.723 32.338", "Si -0.096 -0.054 33.645", "Si -3.905 -9.700 35.030", "Si -5.749 -1.143 36.285", "Si -4.733 -11.378 38.535", "W -2.192 -2.159 38.755", "Si -6.703 -10.239 40.854", "Si -3.483 -9.100 38.624", "W -4.146 -0.997 40.884", "Si -8.623 -9.089 43.136", "Si -5.411 -7.937 40.877", "W -9.902 -11.409 43.165", "Si -7.344 -6.800 43.137", "Si -4.757 -2.187 38.504", "W -6.052 -4.476 38.666", "Si -6.702 -0.994 40.865", "Si -7.362 -11.358 38.553", "W -7.973 -3.323 40.913", "Si -4.770 -11.390 43.148", "Si -9.256 -10.248 40.815", "W -2.205 -2.167 43.164", "Si -3.492 -9.110 43.139", "Si -4.733 -6.825 38.533", "W -6.044 -9.110 38.731", "Si -6.699 -5.640 40.864", "Si -3.510 -4.477 38.669", "W -7.990 -7.931 40.917", "Si -8.619 -4.470 43.154", "Si -5.409 -3.320 40.867", "W -9.910 -6.786 43.174", "Si -7.334 -2.177 43.144", "Si -8.592 -4.513 38.668", "W -9.892 -6.735 38.684", "Si -2.860 -3.321 40.901", "Si -7.336 -2.198 38.634", "W -4.142 -5.634 40.918", "Si -4.769 -2.151 43.139", "Si -1.560 -0.989 40.881", "W -6.057 -4.475 43.172", "Si -7.344 -11.418 43.130", "Si -8.620 -9.021 38.434", "W -9.916 -11.390 38.593", "Si -2.854 -7.940 40.876", "Si -7.331 -6.887 38.595", "W -4.119 -10.256 40.919", "Si -4.773 -6.778 43.153", "Si -9.274 -5.647 40.875", "W -6.057 -9.100 43.171", "Si -3.493 -4.490 43.149", "Si -1.346 -3.157 36.653", "Si -5.716 -5.312 36.401", "Si -2.846 -7.933 45.414", "W -4.130 -10.253 45.430", "Si -4.769 -6.777 47.685", "Si -9.265 -5.645 45.417", "W -6.054 -9.098 47.687", "Si -6.692 -5.619 49.948", "Si -3.489 -4.489 47.685", "W -7.977 -7.943 49.948", "Si -8.617 -4.464 52.216", "Si -5.412 -3.338 49.948", "W -9.902 -6.788 52.216", "Si -7.337 -2.183 52.217", "Si -6.697 -10.242 45.411", "W -4.129 -1.014 45.426", "Si -8.618 -9.087 47.683", "Si -5.417 -7.956 45.415", "W -9.903 -11.408 47.685", "Si -2.842 -7.928 49.948", "Si -7.339 -6.800 47.684", "W -4.127 -10.253 49.948", "Si -4.767 -6.774 52.216", "Si -9.262 -5.647 49.948", "W -6.052 -9.098 52.216", "Si -3.488 -4.493 52.217", "Si -2.845 -3.311 45.418", "W -4.131 -5.633 45.433", "Si -4.768 -2.155 47.685", "Si -1.564 -1.023 45.417", "W -6.053 -4.477 47.687", "Si -6.692 -0.999 49.948", "Si -7.339 -11.420 47.685", "W -7.977 -3.323 49.948", "Si -4.767 -11.393 52.216", "Si -9.262 -10.267 49.948", "W -2.203 -2.168 52.216", "Si -3.488 -9.112 52.217", "Si -6.694 -1.000 45.411", "W -7.981 -3.321 45.428", "Si -4.769 -11.395 47.685", "Si -9.264 -10.264 45.411", "W -2.204 -2.167 47.687", "Si -6.692 -10.238 49.948", "Si -3.489 -9.110 47.686", "W -4.127 -1.014 49.948", "Si -8.617 -9.083 52.216", "Si -5.412 -7.957 49.948", "W -9.902 -11.408 52.216", "Si -7.337 -6.802 52.217", "Si -6.695 -5.622 45.413", "W -7.981 -7.943 45.430", "Si -8.618 -4.466 47.685", "Si -5.414 -3.333 45.413", "W -9.903 -6.788 47.688", "Si -2.842 -3.309 49.948", "Si -7.338 -2.179 47.685", "W -4.127 -5.633 49.948", "Si -4.767 -2.154 52.216", "Si -1.563 -1.028 49.948", "W -6.052 -4.478 52.216", "Si -7.337 -11.422 52.217"], "doped": ["Si -3.859 -9.932 7.834", "Si -5.785 -1.885 9.119", "Si -9.640 -11.513 10.479", "Si -3.868 -3.849 11.839", "Si -3.872 -1.923 13.200", "Si -1.949 -5.768 14.562", "Si -1.954 -3.842 15.923", "Si -7.730 -7.691 17.285", "Si -3.859 -6.082 7.833", "Si -9.634 -9.584 9.120", "Si -9.640 -7.663 10.479", "Si -3.868 0.001 11.839", "Si -7.722 -9.622 13.200", "Si -1.949 -1.918 14.561", "Si -1.954 0.007 15.921", "Si -7.730 -3.840 17.285", "Si -7.709 -9.932 7.834", "Si -1.935 -1.885 9.119", "Si -5.791 -11.513 10.479", "Si -7.717 -3.849 11.839", "Si -7.722 -1.923 13.200", "Si -5.799 -5.768 14.562", "Si -5.804 -3.842 15.923", "Si -3.881 -7.691 17.285", "Si -7.709 -6.082 7.833", "Si -5.784 -9.584 9.120", "Si -5.791 -7.663 10.479", "Si -0.018 0.001 11.839", "Si -3.872 -9.622 13.200", "Si -5.799 -1.918 14.561", "Si -5.804 0.007 15.921", "Si -3.881 -3.840 17.285", "Si -7.709 -2.233 7.834", "Si -5.784 -5.735 9.119", "Si -5.791 -3.814 10.479", "Si -3.867 -7.698 11.840", "Si -3.872 -5.772 13.201", "Si -9.649 -9.617 14.561", "Si -9.653 -7.692 15.923", "Si -3.881 0.009 17.283", "Si -3.860 -2.232 7.834", "Si -1.935 -5.735 9.119", "Si -1.941 -3.814 10.479", "Si -7.717 -7.698 11.840", "Si -7.722 -5.772 13.201", "Si -5.799 -9.617 14.561", "Si -5.804 -7.693 15.923", "Si -0.031 0.009 17.283", "H -3.859 -11.405 7.631", "H -3.859 -9.365 6.461", "H -3.859 -5.514 6.461", "H -3.860 -7.555 7.629", "H -7.709 -9.365 6.461", "H -7.709 -11.405 7.632", "H -7.709 -7.555 7.629", "H -7.709 -5.515 6.461", "H -7.709 -3.706 7.631", "H -7.709 -1.666 6.461", "H -3.860 -1.665 6.461", "H -3.859 -3.705 7.630", "Si -7.735 -5.765 18.645", "Si -5.812 -9.615 20.007", "Si -5.817 -7.689 21.366", "Si -3.895 -11.534 22.739", "Si -3.900 -9.605 24.099", "Si -5.824 -1.917 25.455", "Si -9.678 -11.537 26.809", "Si -3.908 -3.851 28.178", "Si -7.735 -1.913 18.646", "Si -5.812 -5.763 20.007", "Si -5.817 -3.835 21.365", "Si -3.894 -7.688 22.727", "Si -3.900 -5.761 24.081", "Si -9.674 -9.601 25.462", "Si -9.679 -7.664 26.814", "Si -7.759 -11.533 28.176", "Si -3.886 -5.765 18.645", "Si -9.662 -9.615 20.008", "Si -9.667 -7.689 21.366", "Si -3.894 0.016 22.738", "Si -7.748 -9.604 24.098", "Si -1.977 -1.913 25.460", "Si -5.832 -11.530 26.815", "Si -7.757 -3.855 28.170", "Si -3.886 -1.913 18.646", "Si -1.963 -5.763 20.006", "Si -1.968 -3.836 21.365", "Si -7.744 -7.687 22.727", "Si -7.749 -5.758 24.081", "Si -5.826 -9.598 25.464", "Si -5.833 -7.663 26.820", "Si -3.904 -11.532 28.168", "Si -7.736 -9.616 18.646", "Si -1.963 -1.910 20.008", "Si -1.968 0.013 21.374", "Si -7.744 -3.833 22.725", "Si -7.750 -1.914 24.096", "Si -5.826 -5.758 25.440", "Si -5.829 -3.848 26.812", "Si -3.905 -7.649 28.176", "Si -3.886 -9.616 18.646", "Si -5.812 -1.910 20.008", "Si -9.667 -11.536 21.375", "Si -3.894 -3.834 22.726", "Si -3.898 -1.914 24.094", "Si -1.976 -5.756 25.438", "Si -1.983 -3.846 26.813", "Si -7.762 -7.656 28.184", "Si -3.912 -1.925 29.522", "Si -1.988 -5.738 30.973", "Si -1.986 -3.791 32.336", "Si -7.741 -7.737 33.660", "Si -7.739 -5.814 35.007", "Si -5.843 -9.997 36.343", "Si -7.772 -9.591 29.517", "Si -1.981 -1.935 30.870", "Si -1.988 0.019 32.147", "Si -7.748 -3.800 33.719", "Si -7.808 -1.780 35.048", "Si -7.762 -1.927 29.507", "Si -5.840 -5.752 30.958", "Si -5.847 -3.794 32.302", "Si -3.943 -7.710 33.665", "Si -3.950 -5.756 34.993", "Si -9.695 -10.268 36.225", "Si -3.904 -9.585 29.500", "Si -5.846 -1.923 30.865", "Si -5.867 0.022 32.169", "Si -3.938 -3.768 33.699", "Si -3.933 -1.733 34.990", "Si -9.703 -5.907 36.326", "Si -3.909 -5.747 29.586", "Si -9.699 -9.569 30.878", "Si -9.693 -7.686 32.314", "Si -7.772 -11.509 33.460", "Si -7.749 -9.717 34.964", "Si -2.076 -0.991 36.355", "Si -7.765 -5.747 29.584", "Si -5.830 -9.590 30.839", "Si -5.840 -7.724 32.267", "Si -0.085 0.031 33.522", "Si -3.937 -9.675 34.986", "Si -5.854 -1.110 36.268", "Si -4.732 -11.392 38.564", "W -2.181 -2.137 38.710", "Si -6.686 -10.242 40.860", "Si -3.469 -9.102 38.623", "W -4.129 -1.009 40.896", "Si -8.609 -9.094 43.137", "Si -5.394 -7.948 40.871", "W -9.890 -11.414 43.163", "Si -7.329 -6.806 43.134", "Si -4.736 -2.170 38.525", "W -6.027 -4.493 38.659", "Si -6.685 -1.007 40.856", "Si -7.320 -11.414 38.635", "W -7.960 -3.329 40.913", "Si -4.756 -11.397 43.147", "Si -9.241 -10.256 40.822", "W -2.193 -2.172 43.159", "Si -3.478 -9.115 43.142", "Si -4.722 -6.829 38.544", "W -6.032 -9.132 38.706", "Si -6.682 -5.649 40.856", "Si -3.485 -4.497 38.643", "W -7.969 -7.944 40.914", "Si -8.605 -4.474 43.149", "Si -5.391 -3.331 40.873", "W -9.895 -6.792 43.169", "Si -7.322 -2.182 43.144", "Si -8.558 -4.495 38.640", "W -9.878 -6.764 38.695", "Si -2.839 -3.322 40.877", "Si -7.320 -2.229 38.622", "W -4.122 -5.639 40.908", "Si -4.758 -2.159 43.146", "Si -1.544 -1.009 40.877", "W -6.042 -4.482 43.168", "Si -7.330 -11.423 43.135", "Si -8.602 -9.042 38.428", "W -9.884 -11.408 38.575", "Si -2.835 -7.949 40.877", "Si -7.321 -6.894 38.578", "W -4.100 -10.266 40.911", "Si -4.758 -6.781 43.150", "Si -9.251 -5.647 40.868", "W -6.042 -9.106 43.166", "Si -3.479 -4.495 43.144", "Ga -1.893 -3.453 36.474", "Si -5.834 -5.314 36.378", "Si -2.836 -7.935 45.413", "W -4.121 -10.256 45.429", "Si -4.764 -6.778 47.685", "Si -9.255 -5.649 45.415", "W -6.049 -9.100 47.687", "Si -6.692 -5.619 49.948", "Si -3.484 -4.492 47.685", "W -7.977 -7.943 49.948", "Si -8.617 -4.464 52.216", "Si -5.412 -3.338 49.948", "W -9.902 -6.788 52.216", "Si -7.337 -2.183 52.217", "Si -6.686 -10.245 45.412", "W -4.119 -1.018 45.427", "Si -8.613 -9.088 47.684", "Si -5.407 -7.959 45.414", "W -9.898 -11.409 47.686", "Si -2.842 -7.928 49.948", "Si -7.334 -6.802 47.684", "W -4.127 -10.253 49.948", "Si -4.767 -6.774 52.216", "Si -9.262 -5.647 49.948", "W -6.052 -9.098 52.216", "Si -3.488 -4.493 52.217", "Si -2.836 -3.316 45.415", "W -4.121 -5.637 45.430", "Si -4.764 -2.158 47.684", "Si -1.556 -1.028 45.414", "W -6.049 -4.480 47.687", "Si -6.692 -0.999 49.948", "Si -7.334 -11.421 47.685", "W -7.977 -3.323 49.948", "Si -4.767 -11.393 52.216", "Si -9.262 -10.267 49.948", "W -2.203 -2.168 52.216", "Si -3.488 -9.112 52.217", "Si -6.685 -1.004 45.410", "W -7.972 -3.326 45.428", "Si -4.763 -11.397 47.684", "Si -9.255 -10.268 45.411", "W -2.199 -2.170 47.686", "Si -6.692 -10.238 49.948", "Si -3.484 -9.112 47.685", "W -4.127 -1.014 49.948", "Si -8.617 -9.083 52.216", "Si -5.412 -7.957 49.948", "W -9.902 -11.408 52.216", "Si -7.337 -6.802 52.217", "Si -6.686 -5.625 45.412", "W -7.971 -7.947 45.427", "Si -8.613 -4.468 47.684", "Si -5.405 -3.339 45.413", "W -9.898 -6.790 47.687", "Si -2.842 -3.309 49.948", "Si -7.333 -2.181 47.684", "W -4.127 -5.633 49.948", "Si -4.767 -2.154 52.216", "Si -1.563 -1.028 49.948", "W -6.052 -4.478 52.216", "Si -7.337 -11.422 52.217"]}, "run_times": ["r²SCAN relaxation in our DFT code, 29 runs (250 to 251 atoms): 298 to 817 s each on 16 vCPUs (AMD EPYC).", "search of the dopant's sites with the learned potential PET-MAD (250 atoms): 1,144 s on 16 vCPUs (AMD EPYC).", "r²SCAN single point in our DFT code, 15 runs (2 to 250 atoms): 3 to 878 s each on 16 vCPUs (AMD EPYC).", "r²SCAN single point in our DFT code, 13 runs (250 to 500 atoms): 261 to 1,198 s each on 32 vCPUs (AMD EPYC).", "HSE06 single point in our DFT code, 9 runs (250 atoms): 136 to 441 s each on 32 vCPUs (AMD EPYC).", "HSE06 single point in our DFT code (250 atoms): 229 s on 16 vCPUs (AMD EPYC).", "r²SCAN relaxation in our DFT code, 5 runs (500 atoms): 654 to 951 s each on 32 vCPUs (AMD EPYC).", "r²SCAN band edges of a bulk crystal in our DFT code, 2 runs (2 atoms): 5 s each on 16 vCPUs (AMD EPYC).", "HSE06 band edges of a bulk crystal in our DFT code (2 atoms): 7 s on 16 vCPUs (AMD EPYC)."]}